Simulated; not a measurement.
{"formula": "Ba2ScO3F", "space_group": "I4mm", "property": "piezoelectric response", "method": {"name": "r²SCAN, from the Berry phases and stresses of strained cells, the Born charges and the vibrations at Γ, at 0 K", "program": "dft", "known_error": "In our tests of r²SCAN on three crystals like wurtzite, d₃₃ was 2 to 20% from the measured one, and a soft crystal's coefficients, or those whose electrons' and atoms' parts largely cancel, can be much further off."}, "notes": ["The coefficients are the independent ones of one domain, in Voigt's notation, with x along a and y in the plane of a and b. e is for a held strain, and d for a free crystal. Both change sign in the inverted crystal.", "The remaining notes are on the crystal's structure and ground state.", "The gap in r²SCAN is typically 20 to 30% too narrow, by our tests."], "structure": {"cell": {"a": 4.148, "c": 13.523}, "sites": [["Ba", "2a", 0, 0, 0], ["Ba", "2a", 0, 0, 0.275], ["Sc", "2a", 0, 0, 0.6258], ["O", "2a", 0, 0, 0.4764], ["O", "4b", 0, 0.5, 0.1447], ["F", "2a", 0, 0, 0.8036]], "relaxed_in": "r²SCAN", "starting_structure": "a calculated one from the Materials Project"}, "values": {"largest_longitudinal_e_C_per_m2": 1.27, "largest_longitudinal_d_pC_per_N": 11.2, "largest_shear_d_pC_per_N": 10.4, "size_of_hydrostatic_d_pC_per_N": 5.3, "largest_longitudinal_g_mV_m_per_N": 90.7, "largest_thickness_coupling_k2_percent": 9.2, "largest_shear_thickness_coupling_k2_percent": 3.4, "largest_clamped_film_e31f_C_per_m2": 0.55, "largest_harvesting_figure_GPa": 2.5, "e_C_per_m2": {"e15": -0.11, "e31": 0.02, "e33": -1.27}, "d_pC_per_N": {"d15": -3.3, "d31": 3.0, "d33": -11.2}, "elastic_constants_GPa": {"C11": 171, "C12": 63.8, "C13": 60.3, "C33": 145, "C44": 35.0, "C66": 67.1}}, "ground_state": {"method": "r²SCAN", "program": "dft", "energy_above_hull_meV_per_atom": 0, "magnetic_order": "none"}, "notes_on_the_results": {"notes": ["The longitudinal e is largest in size along c, at −1.27 C/m². Of that, +0.06 comes from the electrons with the atoms held, and −1.33 from the atoms' shifts.", "A plate's most nearly longitudinal thickness vibration has a coupling k² of up to 9.2%, with the plate's normal along c. Along it, the static permittivity with the cell held is 12.4, and the stiffness against stretching is 145 GPa. A shear thickness vibration's k² is up to 3.4%, with the normal along (x, y, z) = (0.44, 0.44, 0.78). Its motion is along (x, y, z) = (−0.53, −0.53, 0.66), with an e of 0.50 C/m² in size and a stiffness at zero field of 51.2 GPa. The static permittivity along that normal is 15.6.", "In a film that its substrate holds in the plane, the transverse coefficient e₃₁,f, which is the charge on its faces for a stretch in the plane, is up to 0.55 C/m² in size, with the film's normal along c. With that normal, e₃₁,f is +0.55 C/m² for any stretch in the plane. Of the +0.55, −0.05 comes from the electrons with the atoms held, and +0.60 from the atoms' shifts. The harvesting figure e₃₁,f²/ε is up to 2.5 GPa, with the normal along c, where the film's relative permittivity is 13.6.", "In size, the largest longitudinal d is 11.2 pC/N, along c. The largest voltage coefficient g of a plate with electrodes on its faces, which is d over the free crystal's permittivity, both along its normal, is 90.7 mV m/N, along c. The largest shear coefficient of any cut is 10.4 pC/N in size, with the field along any direction 38° from c, and the shear in a plane that contains the field. The hydrostatic coefficient, which is the polarisation that an equal pressure on all sides gives, is 5.3 pC/N in size. For a field along the polar axis, in whichever sense gives the larger result, the least of the three principal strain coefficients is −3.0 pC/N."]}, "run_times": {"this_property": ["r²SCAN DFPT Γ-point phonons, permittivity and Born charges with their ground state (7 atoms, 72 k-points, further k-points of its own for the field's response): 31 s on 4 vCPUs (AMD EPYC).", "r²SCAN single point with Berry-phase polarisation, 5 runs (7 atoms, 6×6×6 k-mesh): 9 to 15 s each on 4 vCPUs (AMD EPYC), summing to 59 s.", "Together these used 6.0 vCPU-minutes."]}}